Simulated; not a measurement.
{"formula": "CuSF", "space_group": "P-1", "property": "altermagnetism and spin splitting", "method": {"name": "r²SCAN", "program": "dft", "known_error": "Its classing of a given order agreed with a second analysis for all 137 antiferromagnets in our tests, so it is as sure as the calculated order and structure."}, "notes": ["These values belong to the calculated collinear order, which may well not be the real one, and another order would have others.", "The remaining notes are on the crystal's structure and ground state.", "Without a U, r²SCAN can turn an insulating oxide or halide with moments into a metal."], "caution": "The crystal's structure or ground state is in some doubt; see the notes after the results.", "values": {"is_altermagnet": false, "largest_spin_moment_within_a_sphere_μB": 0.44}, "structure": {"cell": {"a": 3.41, "b": 4.506, "c": 5.561, "alpha": 97.31, "beta": 94.57, "gamma": 90.08}, "sites": [["Cu", "1a", 0, 0, 0], ["Cu", "1h", 0.5, 0.5, 0.5], ["S", "2i", 0.0115, 0.1886, 0.6207], ["F", "2i", 0.4058, 0.2657, 0.1381]], "relaxed_in": "r²SCAN", "starting_structure": "a calculated one from the Open Quantum Materials Database"}, "ground_state": {"method": "r²SCAN", "program": "dft", "energy_above_hull_meV_per_atom": 50, "magnetic_order": "antiferromagnetic"}, "notes_on_the_results": {"notes": ["In the calculated order, spins are parallel out to 4.51 Å, and opposed in all of the Cu1–Cu1 pairs at 5.56 Å and in none at 5.65 Å. An element's sites are numbered as they come in the structure. The real crystal's pattern can be another.", "It isn't an altermagnet, since a translation takes one spin's atoms to the other's, which makes the two spins' bands the same at every k-point. None of the orders that were searched is one.", "The remaining notes are on the crystal's structure and ground state.", "The crystal's relaxation began in space group P2/m with 6 atoms in the primitive cell, and didn't keep that symmetry.", "DFT often gives a metal weak moments that the real one lacks, so this one's may not be real."]}}